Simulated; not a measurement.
{"formula": "Cs2PoSe", "space_group": "Pnma", "property": "relaxed structure and formation energy", "method": {"name": "r²SCAN+rVV10", "program": "our DFT code", "known_error": "On compounds with a large volume per atom in our tests, it missed measured formation enthalpies by 0.06 eV per atom and volumes by 1.7% on average."}, "notes": ["A learned potential took the relaxation's first steps, and DFT finished it. No distortion of lower symmetry was looked for, except any that an order of spins or orbitals brings, so the crystal may be unstable against one.", "The values with spin–orbit coupling rest on a further run, with no atom moved. All the others leave it out. In our tests on six compounds, our DFT code and VASP differed by 0.01 eV per atom on average in the coupling's effect on the formation energy.", "The hull is built from a list of measured and predicted phases of these elements, in the same method. Most of those were relaxed by a learned potential and then loosely by DFT, which in a few left the potential's cell as it was.", "Without spin–orbit coupling, which lowers free atoms of Tl, Pb, Bi and Po, the cohesive energy is too high.", "The density takes Po's mass number as 209.", "Our list of phases has no other structure of this formula, so none was compared.", "Nearly all the compounds of Po from which the hull is built are copies of like elements' compounds, so a missing competing phase is likelier than usual.", "Polonium has no stable isotope, so this crystal is radioactive.", "Without spin–orbit coupling, the gap in r²SCAN+rVV10 of a compound of Pb, Bi or Po can be far wider than the real one, as it is in PbTe and Bi₂Te₃.", "With spin–orbit coupling a gap in r²SCAN+rVV10 is usually too narrow, so it needn't be nearer the real one than the gap without."], "values": {"formation_energy_eV_per_atom": -1.114, "energy_above_hull_meV_per_atom": 0, "cohesive_energy_eV_per_atom": 2.79, "band_gap_eV": 1.79, "gap_is_direct": true, "least_direct_gap_eV": 1.79, "density_g_per_cm3": 5.29, "volume_Å3_per_atom": 43.5, "magnetic_order": "none", "formation_energy_with_spin_orbit_eV_per_atom": -1.092, "band_gap_with_spin_orbit_eV": 1.61, "least_direct_gap_with_spin_orbit_eV": 1.61, "dimensions_of_bonding": 3, "is_polar": false, "nearest_neighbours_Å": {"Po–Se": 2.96, "Cs–Se": 3.56}, "neighbours": {"Cs": "3 Se (1 at 3.56, 1 at 3.62 and 1 at 3.63 Å) [CsSe₃, with angles of 106, 111 and 137°]", "Po": "2 Se at 2.96 and 2.97 Å (180° apart)", "Se": "2 Po at 2.96 and 2.97 Å (110° apart) and 6 Cs (2 at 3.56, 2 at 3.62 and 2 at 3.63 Å)"}, "shortest_distances_of_other_pairs_Å": {"Cs–Po": 3.96}, "lowest_mixture_of_other_formulas": [{"formula": "CsPo", "space_group": "Pbam", "share_of_atoms": 0.5, "formation_energy_eV_per_atom": -0.966, "structure_is_by_analogy": true}, {"formula": "Cs2Se2", "space_group": "Pbam", "share_of_atoms": 0.5, "formation_energy_eV_per_atom": -1.179, "structure_is_by_analogy": true}], "energy_above_that_mixture_meV_per_atom": -42}, "structure": {"cell": {"a": 9.692, "b": 10.367, "c": 6.926}, "sites": [["Cs", "8d", 0.1254, 0.0526, 0.2478], ["Po", "4c", 0.1242, 0.25, 0.7489], ["Se", "4c", 0.3745, 0.25, 0.5035]], "relaxed_in": "r²SCAN+rVV10", "before_relaxation": {"source": "a guess, made by putting other elements into another crystal's structure, with its cell estimated from like compounds, by learned potentials and a fit to DFT's volumes", "space_group": "Pnma", "cell": {"a": 9.773, "b": 10.464, "c": 7.015}, "sites": [["Cs", "8d", 0.1229, 0.0526, 0.25], ["Po", "4c", 0.1261, 0.25, 0.7505], ["Se", "4c", 0.3746, 0.25, 0.5135]]}}, "notes_on_the_results": {"notes": ["The formation energy is relative to bcc Cs, simple cubic Po and trigonal Se.", "The relaxed crystal is itself among the listed phases, one built by analogy with a form of Cs₂TeSe.", "No moments survive from a start with parallel spins.", "The band gap is direct, at a point near k = (0, 0, 0.2). Here k is in the reciprocal axes of the conventional cell."]}, "run_times": {"relaxation_and_ground_state": ["The learned potential PET-MAD, first guess at the structure, which DFT may not use (16 atoms): 16 s on 4 vCPUs (AMD EPYC).", "Our DFT code, r²SCAN+rVV10 single point, 2 runs (16 atoms): 54 s (12 k-points) and 2.2 min (16 k-points, spin-polarised) on 4 vCPUs (Intel Xeon).", "Our DFT code, r²SCAN+rVV10 relaxation, 2 runs (16 atoms): 52 s (60 k-points, 2 steps) and 3.1 min (16 k-points, 12 steps) on 16 vCPUs (Intel Xeon).", "Our DFT code, r²SCAN+rVV10 single point with band energies, 2 runs (16 atoms, 16 k-points): 38 s (bands at 48 k-points) and 50 s (bands at 18 k-points) on 16 vCPUs (Intel Xeon).", "Our DFT code, r²SCAN+rVV10+SOC single point with band energies, 2 runs (16 atoms, 12 k-points): 4.4 min (bands at 13 k-points) and 42 min (with a search for the band edges over many further k-points) on 16 vCPUs (Intel Xeon).", "Together these used 14 vCPU-hours."]}}